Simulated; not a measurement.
{"formula": "Cu3AsSeS3", "space_group": "Cm", "property": "surface energy and work function", "of": {"face": "(1 1 0)", "terminations": ["Se, with Cu at 0.65 Å beneath it as cut", "Cu, with S at 0.59 Å and Cu at 1.29 Å beneath it as cut"]}, "method": {"name": "r²SCAN on a slab", "program": "dft", "known_error": "In our r²SCAN tests, work functions were 0.2 eV too low on average and up to 0.7 (37 faces of 16 crystals), and five elements' mean surface energies within 21% of measurement; compounds' are untested."}, "notes": ["The surface stress is rough: in our test on one face of a metal, it went from 0.8 to 1.9 N/m with the mesh and the thickness.", "The cut breaks 6.3 Cu–S (2.26 to 2.30 Å) and 6.3 Cu–Se (2.41 to 2.43 Å) bonds per nm², for the two new faces together.", "The slab's two sides differ, so its energy and stress are their means, and any pair of numbers is in the order of the terminations.", "The slab is bare and stoichiometric. A learned potential (PET-OMat) chose its cut and starting positions, from which r²SCAN relaxed it, with its middle held. A reconstruction may have been missed, and no other thickness was tried.", "The remaining notes are on the crystal's structure and ground state.", "r²SCAN puts Cu's and Ag's filled d levels too high, so such a compound's gap is typically 0.6 to 1.1 eV too narrow, and can close."], "structure": {"cell": {"a": 7.575, "b": 7.509, "c": 6.509, "beta": 125.25}, "sites": [["Cu", "2a", 0, 0, 0], ["Cu", "4b", 0.0046, 0.2646, 0.5262], ["As", "2a", 0.4894, 0, 0.0105], ["Se", "2a", 0.8767, 0, 0.2711], ["S", "2a", 0.3696, 0, 0.26], ["S", "4b", 0.3698, 0.2468, 0.7586]], "relaxed_in": "r²SCAN", "starting_structure": "a calculated one from the Open Quantum Materials Database", "slab": {"atoms": 24, "thickness_A": 14.3, "surface_cell": {"a": 5.33, "b": 6.51, "gamma": 114.2}}}, "values": {"mean_surface_energy_J_per_m2": 0.45, "work_function_eV": [5.56, 4.44], "mean_tensile_surface_stress_averaged_over_directions_N_per_m": -0.3, "outer_atoms_move_out_from_slab_middle_A": [{"Se": 0.0}, {"Cu": -0.85}]}, "ground_state": {"method": "r²SCAN", "program": "dft", "energy_above_hull_meV_per_atom": 33, "magnetic_order": "none"}, "notes_on_the_results": {"notes": ["Another cut of this face gives 0.4 J/m², as the mean of its two sides."]}, "run_times": {"this_property": ["The learned potential PET-OMat, first guess at the structure, which DFT may not use (8 atoms): 9 s on 4 vCPUs (AMD EPYC).", "The learned potential PET-OMat, screening and relaxations of candidate slabs, 3 runs (at most 112 atoms): from 40 s (1 face) to 3.0 min (13 faces) on 16 vCPUs (Intel Xeon), summing to 4.5 min.", "r²SCAN relaxation in a fixed cell, 6 runs (cell with vacuum): from 48 s (24 atoms, 49 k-points, 5 steps) to 2.6 min (48 atoms, 25 k-points, 6 steps) on 16 vCPUs (AMD EPYC), summing to 11 min.", "r²SCAN single point, 11 runs: from 51 s (8 atoms, 1,540 k-points) to 3.5 min (24 atoms, 121 k-points, cell with vacuum) on 16 vCPUs (AMD EPYC), summing to 21 min.", "r²SCAN single point with band energies, 2 runs (cell with vacuum): 2.5 min (24 atoms, 121 k-points, bands at 38 k-points) and 4.7 min (48 atoms, 54 k-points, bands at 17 k-points) on 16 vCPUs (AMD EPYC).", "Together these used 12 vCPU-hours.", "These runs were for 6 cuts of its faces together."]}}